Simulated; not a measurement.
{"formula": "K3SiTe3", "space_group": "C2/m", "property": "large polarons", "method": {"name": "r²SCAN+rVV10, by Fröhlich's model and Feynman's solution of it, from the band masses, the Born charges and the vibrations at Γ, with the response to a field in r²SCAN", "program": "dft", "known_error": "In our tests on six simple semiconductors and halides, the electrons' coupling lay within 20% of the value that follows from measurements in five (listed by Devreese, arXiv:cond-mat/0004497) and was half of it in CuCl (whose measured phonon we took from memory), and holes, edges of d or f bands and compounds of Pb, Bi or Po weren't tested."}, "notes": ["Spin–orbit coupling is left out. Where an edge is made of the levels of Te, other than s levels, it can change that carrier's mass severalfold, and the other values change with the mass.", "Masses are in electron masses, at the polar phonons' energy from each band edge, and α is the Fröhlich coupling. The model leaves out short-range forces, which can trap a carrier whatever its α.", "Here k is in the reciprocal vectors of the cell that is given.", "The remaining notes are on the crystal's structure and ground state.", "The gap in r²SCAN+rVV10 is typically 20 to 30% too narrow, by our tests."], "structure": {"cell": {"a": 9.602, "b": 13.567, "c": 8.82, "beta": 116.99}, "sites": [["K", "4e", 0.25, 0.25, 0], ["K", "4h", 0, 0.1579, 0.5], ["K", "4i", 0.2923, 0, 0.3249], ["Si", "4i", 0.3921, 0, 0.8605], ["Te", "4i", 0.1361, 0, 0.8783], ["Te", "8j", 0.0977, 0.3483, 0.2983]], "relaxed_in": "r²SCAN+rVV10", "starting_structure": "a measured one from the Crystallography Open Database"}, "values": {"electron_frohlich_coupling": 1.99, "electron_polaron_binding_meV": 34, "electron_polaron_mass_m_e": 0.81, "hole_frohlich_coupling": 2.6, "hole_polaron_binding_meV": 45, "hole_polaron_mass_m_e": 1.6, "mean_longitudinal_polar_phonon_meV": 17}, "ground_state": {"method": "r²SCAN+rVV10", "program": "dft", "energy_above_hull_meV_per_atom": 0, "magnetic_order": "none"}, "notes_on_the_results": {"notes": ["ε∞ is 4.56 and ε₀ is 7.88, and 1/ε∞ − 1/ε₀, as a mean over directions, is 0.0918. The longitudinal polar modes that screen most lie between 11 and 42 meV. One mean stands for them only roughly.", "Electrons, at a point near k = (0.35, 0, 0.33): the conductivity mass is 0.54, and α uses ⟨√m⟩² = 0.55. Summed over the polar modes, α is 1.99, and with a mean phonon of 17 meV the length √(ħ/2mω) is 20.2 Å. The polaron is bound by 34.4 meV, and its mass is 0.81.", "Holes, at the zone-boundary point k = (0, 1, 0): the conductivity mass is 0.88, and α uses ⟨√m⟩² = 0.95. Summed over the polar modes, α is 2.60, and with a mean phonon of 17 meV the length √(ħ/2mω) is 15.4 Å. The polaron is bound by 45.3 meV, and its mass is 1.6. With the band's anisotropy, the coupling is taken to add to the polaron's mass as α = 2.91 would in a round band. By direction and band, the masses run from about 0.54 to 2.0 or more, so one mass stands for them only roughly."]}, "run_times": {"this_property": ["r²SCAN+rVV10 finite-difference Γ-point phonons with their ground state (14 atoms, 36 k-points): 2.2 min on 16 vCPUs (AMD EPYC).", "r²SCAN DFPT permittivity and Born charges with their ground state (14 atoms, 36 k-points, further k-points of its own for the field's response): 5 s on one H100 GPU.", "r²SCAN+rVV10 single point with band energies, 2 runs (14 atoms, 3×3×3 k-mesh): 22 s (bands at 105 k-points) and 24 s (bands at 196 k-points) on 16 vCPUs (AMD EPYC).", "Together these used 47 vCPU-minutes and 5 s of an H100."]}}